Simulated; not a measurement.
{"formula": "Na2BaPuCl8", "space_group": "P2/m", "property": "refractive index and optical absorption", "method": {"name": "r²SCAN+rVV10 by independent particles, moved to HSE06's gap, without excitons, local fields, phonons or spin–orbit coupling", "program": "dft", "known_error": "We have no test on magnets, and in our tests on 54 other crystals with direct gaps over 1.2 eV, it missed the refractive index measured below the gap by 3% on average."}, "notes": ["Spin–orbit coupling, which is left out, splits a partly filled f shell, and may change the gap and this spectrum markedly.", "The onsets share the error of HSE06's gap. We have no test on such magnets, and in our tests on four magnetic dioxides of actinides HSE06 missed the measured gap by 0.3 eV on average.", "Coordinates of k are in the reciprocal axes of the conventional cell.", "The remaining notes are on the crystal's structure and ground state.", "A partly filled 5f shell has several states in r²SCAN, and a calculation can end in one that is up to 0.1 eV per atom above the lowest, with another gap and another ranking of the magnetic orders.", "r²SCAN puts the filled 5f levels of plutonium too high and the empty ones too low, so the real gap may be much wider than r²SCAN's, as it was by 1.5 to 2 eV in our tests of three dioxides.", "r²SCAN+rVV10 can choose the wrong magnetic order, or give one to a crystal that really has none."], "caution": "Some of these results are doubtful; see the notes after them.", "structure": {"cell": {"a": 4.848, "b": 9.5, "c": 6.955, "beta": 90.71}, "sites": [["Na", "2i", 0, 0.2395, 0], ["Ba", "1g", 0.5, 0, 0.5], ["Pu", "1h", 0.5, 0.5, 0.5], ["Cl", "2m", 0.005, 0, 0.7628], ["Cl", "2n", 0.0028, 0.5, 0.7193], ["Cl", "4o", 0.4971, 0.2834, 0.2524]], "relaxed_in": "r²SCAN+rVV10", "starting_structure": "a calculated one from the Alexandria database"}, "values": {"refractive_index_at_long_wavelengths": 1.86, "electronic_permittivity": 3.47, "refractive_index_at_589_nm": 2.03, "refractive_index_at_589_nm_by_polarisation": {"along b": 1.99, "perpendicular to the ab plane": 2.04, "along a": 2.07}, "birefringence_at_long_wavelengths": 0.028, "birefringence_at_589_nm": 0.083, "abbe_number": null, "onset_of_direct_absorption_at_1_per_μm_eV": 2.11, "onset_above_band_gap_eV": 0.58, "onset_of_direct_absorption_at_10_per_μm_eV": 2.68, "direct_absorption_at_589_nm_per_μm": 1.0, "efficiency_of_an_ideal_solar_cell_0.5_μm_thick_by_direct_absorption_percent": 16.5}, "ground_state": {"method": "r²SCAN+rVV10", "program": "dft", "energy_above_hull_meV_per_atom": 60, "magnetic_order": "ferromagnetic", "kind_of_order_is_decided_in_this_method": false}, "notes_on_the_results": {"notes": ["Every transition is moved up by 1.03 eV, which makes the least direct gap 1.59 eV, as in HSE06. The band gap in HSE06 is 1.52 eV, and without phonons nothing is absorbed between the two.", "The transition across r²SCAN+rVV10's least direct gap, at the zone-boundary point k = (0.5, 0, 0), is forbidden or nearly so: its Kane energy 2|p|²/m is under 0.01 eV. No transition at that point up to 3.0 eV higher has a mean Kane energy of 1 eV.", "Direct absorption that is under 1 per μm, but can still matter in a thick piece, begins at the least direct gap of 1.59 eV.", "Some polarisation reaches 1 per μm at 1.85 eV, and at 2.13 eV all of them do, a spread of 0.28 eV. The first polarisation lies along b and the last at 5° from a, 90° apart. In between, the strongest absorption falls back to 1.4 per μm, at 2.07 eV.", "Up to 9 eV, the mean ε₂, smoothed by 0.1 eV, has peaks of 1.2 at 2.7 eV, 1.1 at 5.3 eV and 1.2 at 6.9 eV.", "Light of 589 nm lies above the direct gap, so the index there is the real part of a complex one, which we haven't tested and which can change fast with the wavelength. The mean index rises by 0.0634 from 656 to 486 nm, for an Abbe number of 16.3, which doesn't count, since the crystal absorbs at or near those wavelengths.", "Sunlight (AM1.5G) offers 28.3 mA/cm² above the band gap of 1.52 eV, of which a film 500 nm thick on a mirror, with no reflection at its front, absorbs 14.9 by direct transitions. With only the radiative loss of a perfect absorber with that gap, a film's efficiency would be 16.5%. That is as uncertain as the absorption near the edge.", "The shift exceeds the gap that it corrects, so the strength of the absorption near the edge is uncertain. Where that absorption is strong, the index is uncertain too, even at long wavelengths. In a magnet one shift for all transitions is crude, and those within an ion's own shell, which colour many such crystals, are missing. With Pu, spin–orbit coupling could lower the edge by anything from almost nothing to about 1.2 eV, and no value from this spectrum is corrected for that. If p, d or f levels of Pu form a band edge, spin–orbit coupling mixes them, which can brighten a weak or forbidden transition, though not one that parity forbids, and can shrink the spread between polarisations. r²SCAN+rVV10 misplaces the f levels of Pu, so the transitions from or to them are unreliable.", "The remaining notes are on the crystal's structure and ground state.", "The crystal's relaxation moved far from the starting structure.", "The ground state's moments on plutonium are the spins alone, without the orbital moments that spin–orbit coupling brings. The real moments on plutonium, and their order, may be quite different, or they may vanish.", "The magnetic order is undecided, since the lowest states are too close to rank with confidence."]}, "run_times": {"this_property": ["HSE06 single point with band energies, 2 runs (12 atoms, 24 k-points, bands at 6 k-points, spin-polarised): 3.5 to 3.7 min each on 16 vCPUs.", "PBEsol+U single point, 2 runs (12 atoms, 12 k-points, spin-polarised): 11 to 14 s each on 4 vCPUs (Intel Xeon).", "PBEsol+U search for the lowest filling of the orbitals (12 atoms, 12 k-points, spin-polarised, light settings): 35 s on 4 vCPUs (Intel Xeon).", "r²SCAN+rVV10 single point with independent-particle optics, 2 runs (12 atoms, 144 k-points, spin-polarised): 87 s (1 k-point for the optics, 36 empty bands) and 10 min (75 empty bands, k·p interpolation between the k-points) on 16 vCPUs (Intel Xeon).", "Together these used 5.2 vCPU-hours."]}}